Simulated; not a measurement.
{"film": "amorphous In–Ga–Zn oxide (In:Ga:Zn = 2:3:1)", "defect": "an oxygen vacancy", "method": "Plane-wave PAW DFT in VASP 6.6.1, with the potentials In_d, Ga_d_GW, Zn, O and H, at 450 eV, in a periodic amorphous cell of about 72 metal atoms, made self-consistent at the one k-point (¼, ¼, ¼). Each run begins with a rough one in PBEsol, which in a charged cell gives a BRMIX warning, as it starts from neutral atoms. Every run is a single point at a structure that r²SCAN relaxed in our DFT code, in a cell that a learned potential had quenched. A defect's structure is a minimum from a search about one site. It needn't be the lowest there, nor its charge the stable one. The cell has one defect for about 100 O, and a uniform background cancels any charge. Its O are matched to the perfect film's by the least movement, which also names any vacant site, and a distance from the defect is from the nearest of that site and its H. r²SCAN and LAK are meta-GGAs, and HSE06 is a screened hybrid. A quadrupole coupling, as NMR sees it, is C_Q = eQV_zz/h, where V_zz is the largest principal value in size of the electric field gradient at the nucleus, with the atoms at rest and no spin. η is that tensor's asymmetry, from 0 to 1, and near 1 the sign of C_Q means little. Q is 2.85783 for ²H, −25.58 for ¹⁷O, 772 for ¹¹⁵In, 107 for ⁷¹Ga and 122 for ⁶⁷Zn, in mb (Pyykkö, Mol. Phys. 116, 1328, 2018), the last good to 8%. The cores are frozen, so their polarisation is left out. The atoms described are any H, any hydroxyl's O, the nearest metal to any H on metal and, where electrons are trapped, the nearby metal or pair of metals whose spheres gain most s electrons in r²SCAN. Beside an H, those must also match the metals that hold the electrons in our DFT code. If that leaves no O or no metal, the most changed one is added, which is that within 4 Å whose 1s level the defect moves most, up or down. In, Ga and Zn count as bonded to O within 2.65, 2.35 and 2.5 Å, and to H within 2.45, 2.2 and 2.25, and H to O within 1.3.", "film's_making": "The film is modelled by 8 cubic, periodic and stoichiometric cells of 174 atoms, with no surface and no hydrogen of their own. A learned potential cooled each from a melt, at 10 K/ps from 1,900 to 700 K, at no pressure. r²SCAN relaxed the cells to zero pressure, though a cube keeps a shear stress of about 1 GPa, and aged them: it put a vacancy (neutral, and +2) or a proton at each O, or a hydride beside each metal atom, relaxed, undid that and relaxed again, and kept any form that was over 0.04 eV lower with no O–O or metal–metal bond. A wider search can still find lower ones. A sputtered or ALD film isn't made so, and its structure may differ.", "known_errors": "Against PySCF's r²SCAN with all electrons in 11 small molecules, the gradients at In, Ga and Zn were on average 10 to 12% too small with the usual potentials, and 2 to 4% with semicore ones, which free the next s and p shells. With either they were about 4% too small at O, and 3% too large at H. In four cells of amorphous InGaZnO₄, semicore potentials raised In's by 10%, Ga's by 9% and Zn's by 4%. No value here is corrected for that. In five defects' cells with the usual potentials, a cutoff of 600 eV or four k-points moved an element's in r²SCAN by under 1% on average. No larger cell was tried, and no second code has repeated a film.", "lab_check": "Against seven measured couplings of Zn, Ga and O in crystalline oxides and hydroxides, r²SCAN's median miss was 20%, which misses our bar of 15%, LAK's 20% and HSE06's 18%. r²SCAN's were 20 to 26% too small at three Ga, 43% at the one Zn, and up to 17% too large at three O. With semicore potentials, which we tried afterwards, its median miss was 18%. We found none at In or H, or in a film.", "series": "Quadrupole couplings: oxygen vacancies in amorphous In–Ga–Zn oxide (In:Ga:Zn = 2:3:1)", "cell": {"name": "cell 2, site 132", "atoms_with_no_defect": "In24 Ga36 Zn12 O102", "side_Å": 12.98, "film's_density_g/cm³": 5.81}, "charge": "+2", "metals_about_the_vacant_site_in_the_perfect_film": "InGaZn", "atoms_within_4_Å_of_the_defect_or_described_below,_by_their_numbers_in_this_cell,_xyz_in_Å": "the vacant site: 0.00 0.00 0.00; In 16: -1.10 -2.20 -1.41; Zn 64: -1.19 0.15 2.63; O 159: -0.93 2.57 -0.98; O 161: 2.52 -0.55 -1.53; Ga 56: 2.85 0.99 -0.50; O 167: 0.26 1.43 2.72; O 160: -2.54 -2.03 0.01; In 15: -2.36 2.24 0.49; O 129: 0.32 -3.30 -0.11; O 155: -1.28 -1.77 2.62; O 98: 0.61 -2.26 -2.53; Ga 58: 0.76 3.28 -0.79; O 101: 3.00 1.18 1.28; Zn 71: 0.13 -2.95 1.85; O 74: 2.19 2.35 -1.50; O 153: -2.86 0.84 1.99; O 72: -3.45 0.84 -0.74; Ga 59: 1.71 -0.81 -3.29", "about_this_form": ["The film doesn't go back once this defect is undone, so its changes include a lasting rearrangement."], "nuclei": [{"nucleus": "¹⁷O of atom 101", "is": "the most changed O within 4 Å", "neighbours_(and_how_many_O_each_metal_has)": "Ga at 1.79 Å (4 O), In at 2.09 Å (6 O)", "from_the_defect_Å": 3.47, "in_the_perfect_film": "Ga at 1.79 Å (4 O), In at 2.06 Å (6 O)", "moved_from_there_Å": 0.49, "in_the_perfect_film_in_r²SCAN": {"C_Q_MHz": -5.71, "η": 0.92}, "C_Q_MHz": {"r²SCAN": -5.51, "LAK": -5.19, "HSE06": -5.68}, "η": {"r²SCAN": 0.72, "LAK": 0.65, "HSE06": 0.75}}, {"nucleus": "⁷¹Ga of atom 56", "is": "the most changed metal within 4 Å", "neighbours": "O at 1.79, 1.82, 1.88 and 1.96 Å; nearest metal In at 2.93 Å", "from_the_defect_Å": 3.06, "in_the_perfect_film": "O at 1.79, 1.88, 1.89 and 1.90 Å; nearest metal Ga at 2.97 Å", "moved_from_there_Å": 1.19, "in_the_perfect_film_in_r²SCAN": {"C_Q_MHz": 22.1, "η": 0.88}, "C_Q_MHz": {"r²SCAN": 28.5, "LAK": 28.7, "HSE06": 29.9}, "η": {"r²SCAN": 0.87, "LAK": 0.87, "HSE06": 0.88}}], "other_atoms_within_4_Å": {"columns": "the atom (and its neighbours), its distance from the defect in Å, C_Q in MHz in the perfect film in r²SCAN, the same here in r²SCAN, LAK and HSE06, and η here in r²SCAN", "rows": ["In 16 (5 O) 2.84 235 464 458 490 0.58", "Zn 64 (4 O) 2.89 3.0 32.2 32.9 32.9 0.26", "O 159 (In2Ga) 2.90 5.20 5.10 4.64 5.35 0.72", "O 161 (InGa2) 3.00 6.57 6.39 6.05 6.53 0.38", "O 167 (In2GaZn) 3.09 2.94 -1.96 -1.82 -1.96 0.84", "O 160 (In2Ga2) 3.25 2.04 -3.99 -3.74 -4.18 0.46", "In 15 (5 O) 3.29 -216 -160 -159 -171 0.90", "O 129 (In2GaZn) 3.32 -3.02 -2.80 -2.65 -2.82 0.74", "O 155 (InGaZn2) 3.41 -2.21 1.64 1.56 1.67 0.20", "O 98 (InGa2) 3.45 4.96 5.77 5.38 5.96 0.21", "Ga 58 (4 O) 3.46 14.1 -10.3 -10.4 -11.0 0.89", "Zn 71 (4 O) 3.48 22.4 20.5 21.1 21.0 0.43", "O 74 (Ga3) 3.54 6.08 5.61 5.20 5.84 0.22", "O 153 (InGaZn, was In2GaZn) 3.58 3.66 5.47 5.14 5.68 0.88", "O 72 (In2Ga) 3.62 4.22 5.16 4.71 5.41 0.50", "Ga 59 (5 O) 3.79 -6.7 5.6 5.5 5.6 0.74"]}, "run_times": ["r²SCAN ground state, with core levels and field gradients, in VASP, 2 runs (173 to 174 atoms): 697 to 757 s each on 16 vCPUs (AMD EPYC).", "LAK ground state, with core levels and field gradients, in VASP (173 atoms): 1,024 s on 16 vCPUs (AMD EPYC).", "HSE06 ground state, with core levels and field gradients, in VASP (173 atoms): 3,589 s on 16 vCPUs (AMD EPYC)."]}